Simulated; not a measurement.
{"formula": "Mg3[BPO4(OH)3]2·6H2O", "space_group": "P-1", "property": "one free layer's structure and bands, and the energy to peel it off the crystal", "method": {"name": "r²SCAN+rVV10, with HSE06 for the gap that is marked so", "program": "dft", "known_error": "In our tests its exfoliation energies lay within the wide scatter of measurements for three crystals and 35% under the one measurement for a fourth, the gaps of 11 monolayers were on average a fifth narrower than tunnelling spectra give on a substrate (which itself narrows them), and the ionisation energies of three dichalcogenides were within 0.15 eV of the usual values on a substrate, so that with the narrow gaps their affinities came out 0.4 to 0.6 eV too large, while wide-gap BN's ionisation energy was 1.5 eV too small. Those tests were all without HSE06."}, "notes": ["The layers touch through hydrogen atoms and may be held by hydrogen bonds, which hold none of the crystals in our tests.", "Here k is in the reciprocal vectors of the layer's cell.", "The layer's values leave out spin–orbit coupling.", "The shortest contact between the crystal's layers is H–O.", "The layer was relaxed with about 14 Å of vacuum between its images, keeping its symmetry, and wasn't tested for distortions or unstable vibrations. Its cell is converged to about 0.3% by its stress, with any steps made between relaxations in fixed cells.", "The space group and the ground state are the bulk crystal's, as are the sizes of the errors in the later notes, though their warnings about the method hold for the layer too.", "The remaining notes are on the crystal's structure and ground state.", "The gap in r²SCAN+rVV10 is typically 20 to 30% too narrow, by our tests."], "caution": "Some of these results are doubtful; see the notes after them.", "values": {"exfoliation_energy_meV_per_Å2": 74.3, "exfoliation_energy_meV_per_atom": 62, "exfoliation_energy_without_relaxing_the_layer_meV_per_Å2": 104.0, "layer_band_gap_eV": 5.3, "layer_gap_is_direct": null, "layer_least_direct_gap_eV": 5.4, "layer_least_direct_gap_at": "Γ", "layer_band_gap_hse06_eV": 6.16, "layer_ionisation_energy_eV": 6.27, "layer_electron_affinity_eV": 0.96, "layer_magnetic_order": "none", "layer_thickness_between_outermost_nuclei_Å": 11.05, "layer_strain_when_freed_percent": {"least": -2.4, "greatest": 0.3}, "layer_spacing_in_the_crystal_Å": 9.6, "shortest_contact_between_layers_Å": 1.71}, "structure": {"free_layer": {"layer_group_in_its_standard_setting": "p-1", "cell": {"a": 6.189, "b": 6.262, "gamma": 108.11}, "columns": ["element", "x", "y", "height_Å"], "atoms": [["Mg", 0.342, 0.6117, -3.125], ["Mg", 0.0, 0.0, 0.0], ["Mg", 0.658, 0.3883, 3.125], ["H", 0.1602, 0.555, -5.526], ["H", 0.1585, 0.7799, -4.903], ["H", 0.4942, 0.3456, -3.756], ["H", 0.5441, 0.0114, -3.678], ["H", 0.8873, 0.3261, -1.497], ["H", 0.6768, 0.1132, -1.377], ["H", 0.3114, 0.2902, -1.213], ["H", 0.563, 0.6555, -0.976], ["H", 0.3173, 0.6485, -0.427], ["H", 0.6827, 0.3514, 0.427], ["H", 0.437, 0.3445, 0.976], ["H", 0.6886, 0.7098, 1.213], ["H", 0.3232, 0.8869, 1.377], ["H", 0.1127, 0.6739, 1.497], ["H", 0.456, 0.9887, 3.678], ["H", 0.5058, 0.6544, 3.756], ["H", 0.8415, 0.2202, 4.903], ["H", 0.8398, 0.445, 5.526], ["B", 0.2677, 0.0813, -2.812], ["B", 0.7323, 0.9187, 2.812], ["P", 0.8857, 0.7099, -2.678], ["P", 0.1143, 0.2901, 2.678], ["O", 0.2569, 0.6893, -5.108], ["O", 0.3305, 0.2831, -3.638], ["O", 0.6726, 0.6426, -3.53], ["O", 0.0506, 0.9307, -3.338], ["O", 0.4468, 0.9655, -2.909], ["O", 0.0091, 0.5324, -2.69], ["O", 0.2456, 0.1295, -1.397], ["O", 0.8325, 0.759, -1.236], ["O", 0.3957, 0.5854, -1.1], ["O", 0.8022, 0.2097, -0.852], ["O", 0.1978, 0.7903, 0.852], ["O", 0.6044, 0.4146, 1.1], ["O", 0.1675, 0.241, 1.236], ["O", 0.7544, 0.8705, 1.397], ["O", 0.9909, 0.4676, 2.69], ["O", 0.5532, 0.0345, 2.909], ["O", 0.9494, 0.0693, 3.338], ["O", 0.3274, 0.3574, 3.53], ["O", 0.6695, 0.7169, 3.638], ["O", 0.7431, 0.3107, 5.108]], "relaxed_in": "r²SCAN+rVV10"}, "bulk_crystal": {"cell": {"a": 6.25, "b": 6.286, "c": 9.689, "alpha": 83.33, "beta": 83.95, "gamma": 73.34}, "sites": [["Mg", "1a", 0, 0, 0], ["Mg", "2i", 0.3196, 0.3357, 0.3336], ["H", "2i", 0.1368, 0.3416, 0.8465], ["H", "2i", 0.1468, 0.1548, 0.5682], ["H", "2i", 0.158, 0.3869, 0.5998], ["H", "2i", 0.2962, 0.6878, 0.1228], ["H", "2i", 0.3156, 0.6751, 0.4642], ["H", "2i", 0.3464, 0.1352, 0.8546], ["H", "2i", 0.3224, 0.3378, 0.0502], ["H", "2i", 0.4435, 0.6669, 0.8967], ["H", "2i", 0.5161, 0.9065, 0.3655], ["B", "2i", 0.236, 0.8739, 0.2873], ["P", "2i", 0.1367, 0.7551, 0.7218], ["O", "2i", 0.0114, 0.0132, 0.3391], ["O", "2i", 0.0131, 0.5788, 0.7115], ["O", "2i", 0.1716, 0.7678, 0.8741], ["O", "2i", 0.2146, 0.216, 0.9099], ["O", "2i", 0.2298, 0.8441, 0.1405], ["O", "2i", 0.2382, 0.26, 0.5448], ["O", "2i", 0.2806, 0.6612, 0.3692], ["O", "2i", 0.3551, 0.7116, 0.631], ["O", "2i", 0.4025, -0.0058, 0.3035], ["O", "2i", 0.3914, 0.3947, 0.1187]], "relaxed_in": "r²SCAN+rVV10", "starting_structure": "a measured one from the Crystallography Open Database"}}, "ground_state": {"method": "r²SCAN+rVV10", "program": "dft", "energy_above_hull_meV_per_atom": 0, "magnetic_order": "none"}, "notes_on_the_results": {"notes": ["The layer changes its shape when it's freed, with atoms moving by up to 1.0 Å.", "The layer's gap comes out indirect, with its valence top at k = (0.5, −0.5) and its conduction bottom at Γ, but by under 0.1 eV, too little for the method to settle.", "In HSE06, by the DFT code, at the same positions and without spin–orbit coupling, the layer's gap is 6.16 eV, indirect by 0.10 eV. The crystal's gap in HSE06 is 7.20 eV.", "The lowest empty level lies so near the vacuum's that it may be a diffuse state, which spreads out from the layer's faces. Its depth, and so the gap and the affinity, can depend much on the functional."]}, "run_times": {"this_property": ["r²SCAN+rVV10 single point, 13 runs (45 atoms): from 8 s (48 k-points) to 15 s (16 k-points, cell with vacuum) on 16 vCPUs (AMD EPYC), summing to 2.4 min.", "r²SCAN+rVV10 relaxation in a fixed cell, 8 runs (45 atoms): from 20 s (16 k-points, cell with vacuum, 6 steps) to 37 s (48 k-points, 10 steps) on 16 vCPUs (AMD EPYC), summing to 3.6 min.", "r²SCAN+rVV10 single point with band energies, 2 runs (45 atoms, 16 k-points, cell with vacuum): 35 s (bands at 47 k-points) and 38 s (bands at 67 k-points) on 16 vCPUs (AMD EPYC).", "HSE06 single point with band energies (45 atoms, 9 k-points, bands at 1 k-point, cell with vacuum): 30 s on 32 vCPUs (AMD EPYC).", "HSE06 single point with band energies (45 atoms, 18 k-points, bands at 1 k-point): 26 s on 16 vCPUs (AMD EPYC).", "Together these used 2.3 vCPU-hours."]}}